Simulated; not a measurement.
{"formula": "Na2Mn2TaSe6", "space_group": "C2/m", "property": "Bader charges", "method": {"name": "r²SCAN, with Bader's analysis of the density", "program": "our DFT code", "known_error": "In our tests on over 100 crystals, our DFT code's and VASP's mean charges of an element differed by 0.01 e in the median, and by about 0.3 e at most, in perchlorates, where our DFT code's match a calculation with all the electrons."}, "notes": ["A Bader charge is not an oxidation state: in a salt it's usually smaller, and in an alloy it also counts how the atoms share the space.", "Our own script averages the atoms' charges, and gives any maximum of the density on a bond between two like atoms of a non-metal or metalloid to those atoms.", "Electrons between the atoms, as in an electride, count as an atom's unless the density has a maximum there.", "The values leave out spin–orbit coupling.", "The remaining notes are on the crystal's structure and ground state.", "r²SCAN can give a metal moments that are too large, or that the real one lacks, and can choose the wrong order."], "caution": "The crystal's structure or ground state is in some doubt; see the notes after the results.", "values": {"mean_charges_e": {"Na": 0.86, "Mn": 1.2, "Ta": 2.03, "Se": -1.03}, "mean_basin_volumes_Å3": {"Na": 9.7, "Mn": 11.8, "Ta": 13.2, "Se": 33.6}}, "structure": {"cell": {"a": 6.688, "b": 11.063, "c": 7.392, "beta": 108.69}, "sites": [["Na", "4g", 0, 0.1683, 0], ["Mn", "4h", 0, 0.3322, 0.5], ["Ta", "2c", 0, 0, 0.5], ["Se", "4i", 0.2589, 0, 0.2962], ["Se", "8j", 0.2286, 0.1631, 0.7141]], "relaxed_in": "r²SCAN", "starting_structure": "a calculated one from the Alexandria database"}, "ground_state": {"method": "r²SCAN", "program": "our DFT code", "energy_above_hull_meV_per_atom": 24, "magnetic_order": "antiferromagnetic"}, "notes_on_the_results": {"notes": ["The remaining notes are on the crystal's structure and ground state.", "In its magnetic order, a distortion strains the crystal by up to 0.3% and shifts atoms by up to 0.01 Å, which is averaged out in the structure that is given.", "The ground state's bands, in r²SCAN, touch or overlap only slightly, and that functional can close a real gap."]}, "run_times": {"this_property": ["Our DFT code, r²SCAN single point with Bader charges (22 atoms, 224 k-points, spin-polarised): 5.2 min on 16 vCPUs (Intel Xeon)."]}}